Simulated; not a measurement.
{"formula": "NiCl2·6H2O", "space_group": "C2/m", "property": "altermagnetism and spin splitting", "method": {"name": "r²SCAN+U+rVV10 (U = 2.4 eV on Ni)", "program": "dft", "known_error": "Its classing of a given order agreed with a second analysis for all 137 antiferromagnets in our tests, so it is as sure as the calculated order and structure."}, "notes": ["The remaining notes are on the crystal's structure and ground state.", "In our tests on oxides of divalent Mn or Ni, the gap in r²SCAN with a U was mostly too narrow, by up to 1.8 eV.", "r²SCAN+U+rVV10 can choose the wrong magnetic order, or give one to a crystal that really has none."], "structure": {"cell": {"a": 10.215, "b": 6.965, "c": 6.415, "beta": 123.3}, "sites": [["Ni", "2a", 0, 0, 0], ["O", "4i", 0.2881, 0, 0.7079], ["O", "8j", 0.0353, 0.2012, 0.2612], ["H", "4i", 0.185, 0, 0.5531], ["H", "4i", 0.2716, 0, 0.8448], ["H", "8j", 0.0574, 0.2656, 0.7648], ["H", "8j", 0.1066, 0.3063, 0.2813], ["Cl", "4i", 0.277, 0, 0.1794]], "relaxed_in": "r²SCAN+U+rVV10 (U = 2.4 eV on Ni)", "starting_structure": "a measured one from the Crystallography Open Database"}, "values": {"is_altermagnet": false, "largest_spin_moment_within_a_sphere_μB": 1.71}, "ground_state": {"method": "r²SCAN+U+rVV10", "program": "dft", "energy_above_hull_meV_per_atom": 0, "magnetic_order": "antiferromagnetic"}, "notes_on_the_results": {"notes": ["In the calculated order, spins are opposed in all of the Ni–Ni pairs at 6.18 Å and in all at 6.41 Å. The real crystal's pattern can be another.", "It isn't an altermagnet, since a translation takes one spin's atoms to the other's, which makes the two spins' bands the same at every k-point. None of the orders that were searched is one."]}}